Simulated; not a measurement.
{"formula": "KHgF6", "space_group": "P-1", "property": "relaxed structure and formation energy", "method": {"name": "r²SCAN", "program": "our DFT code", "known_error": "On oxides and halides in our tests, it missed measured formation enthalpies by 0.07 eV per atom and volumes by 1% on average. Its competing phases and elements may have used any of our builds. Put on one zero, their energies agreed within 0.13 meV per atom in nine of ten, but about one magnetic run in fifty ended in another state."}, "notes": ["DFT took every step of the relaxation. No distortion of lower symmetry was looked for, except any that an order of spins or orbitals brings, so the crystal may be unstable against one.", "The values with spin–orbit coupling rest on a further run, with no atom moved and the spins started along c. All the others leave it out. In our tests on six compounds, our DFT code and VASP differed by 0.01 eV per atom on average in the coupling's effect on the formation energy.", "The hull is built from a list of measured and predicted phases of these elements, in the same method. Most of those were relaxed by a learned potential and then loosely by DFT, which in a few left the potential's cell as it was.", "A label such as F1 counts that element's sites, in the structure's order.", "The formation energy is relative to bcc K, solid Hg and F₂ molecules.", "Our list of phases has no other structure of this formula, so none was compared.", "Its gap is called direct or indirect in the zone of the magnetic cell, which is twice as large as the crystal's primitive cell and folds its bands.", "Where the moments lie on non-metals, the gap in r²SCAN can be far narrower than a hybrid functional's.", "r²SCAN can choose the wrong magnetic order, or give one to a crystal that really has none."], "caution": "Some of these results are doubtful; see the notes after them.", "structure": {"cell": {"a": 4.766, "b": 5.437, "c": 5.766, "alpha": 76.37, "beta": 66.01, "gamma": 78.76}, "sites": [["K", "1a", 0, 0, 0], ["Hg", "1h", 0.5, 0.5, 0.5], ["F", "2i", 0.0666, 0.5125, 0.7216], ["F", "2i", 0.4354, 0.8001, 0.2064], ["F", "2i", 0.4651, 0.2394, 0.3403]], "relaxed_in": "r²SCAN", "before_relaxation": {"source": "a calculated one from the Alexandria database", "space_group": "P-1", "cell": {"a": 5.227, "b": 5.306, "c": 6.19, "alpha": 69.65, "beta": 65.2, "gamma": 68.13}, "sites": [["K", "1a", 0, 0, 0], ["Hg", "1h", 0.5, 0.5, 0.5], ["F", "2i", 0.0818, 0.5338, 0.7134], ["F", "2i", 0.396, 0.8725, 0.2256], ["F", "2i", 0.4777, 0.266, 0.3209]]}}, "values": {"formation_energy_eV_per_atom": -1.416, "energy_above_hull_meV_per_atom": 49, "cohesive_energy_eV_per_atom": 2.24, "band_gap_eV": 0.95, "gap_is_direct": false, "least_direct_gap_eV": 0.98, "density_g_per_cm3": 4.45, "volume_Å3_per_atom": 16.48, "magnetic_order": "antiferromagnetic", "kind_of_order_is_decided_in_this_method": true, "net_moment_μB_per_formula_unit": 0.0, "formation_energy_with_spin_orbit_eV_per_atom": -1.442, "band_gap_with_spin_orbit_eV": 0.94, "dimensions_of_bonding": 3, "is_polar": false, "nearest_neighbours_Å": {"Hg–F": 1.93, "K–F": 2.72}, "neighbours": {"K": "10 F (8 at 2.72 to 2.87 and 2 at 3.31 Å) [2 more F at 3.61 Å]", "Hg": "6 F (2 at 1.93, 2 at 1.94 and 2 at 2.13 Å)", "F1": "1 Hg at 1.94 Å and 2 K at 2.87 and 3.31 Å", "F2": "1 Hg at 2.13 Å and 2 K at 2.72 and 2.79 Å", "F3": "1 Hg at 1.93 Å and 1 K at 2.81 Å"}, "shortest_distances_of_other_pairs_Å": {"K–Hg": 3.82}, "lowest_mixture_of_other_formulas": [{"formula": "KHgF4", "space_group": "I4/mcm", "share_of_atoms": 0.75, "formation_energy_eV_per_atom": -1.938, "structure_is_by_analogy": true}, {"formula": "F2", "space_group": "C2/c", "share_of_atoms": 0.25, "formation_energy_eV_per_atom": -0.048, "structure_is_from": "the Materials Project"}], "energy_above_that_mixture_meV_per_atom": 49, "lower_form_from_a_second_start": {"space_group": "P-1", "cell": {"a": 5.021, "b": 6.063, "c": 6, "alpha": 66.65, "beta": 57.76, "gamma": 70.16}, "sites": [["K", "1a", 0, 0, 0], ["Hg", "1h", 0.5, 0.5, 0.5], ["F", "2i", 0.0536, 0.4861, 0.7342], ["F", "2i", 0.4101, 0.9018, 0.191], ["F", "2i", 0.5189, 0.2902, 0.3206]]}}, "notes_on_the_results": {"notes": ["The crystal's relaxation moved far from the starting structure.", "Started from a learned potential's guess instead, DFT relaxes the crystal into another form, with space group P-1 and 17.49 Å³ per atom, which is 7 meV per atom lower, and which the energy above the hull doesn't count. That form is antiferromagnetic, with moments of up to 0.46 μB within atomic spheres.", "Neighbours in that form: K has 8 F (2 at 2.66, 4 at 2.73 and 2 at 2.77 Å). Hg has 6 F (4 at 1.92 and 2 at 2.48 Å) [HgF₄ square]. F1 has 1 Hg at 1.92 Å and 1 K at 2.77 Å. F2 has 1 F at 1.96 Å, 1 Hg at 2.48 Å and 2 K at 2.66 and 2.73 Å. F3 has 1 Hg at 1.92 Å and 1 K at 2.73 Å. The shortest K–Hg distance is 3.80 Å.", "The other values and the later notes are of the crystal, and not of that form."]}, "run_times": {"relaxation_and_ground_state": ["The learned potential PET-MAD, first guess at the structure, which DFT may not use (8 atoms): 16 s on 4 vCPUs (AMD EPYC).", "Our DFT code, r²SCAN single point, 24 runs: from 6 s (8 atoms, 48 k-points, light settings) to 15 s (16 atoms, 24 k-points, spin-polarised, light settings) on 4 vCPUs (Intel Xeon), summing to 4.5 min.", "Our DFT code, r²SCAN single point, 20 runs (spin-polarised): from 3 s (16 atoms, 48 k-points, light settings) to 54 s (16 atoms, 168 k-points) on 16 vCPUs, summing to 4.0 min.", "Our DFT code, r²SCAN relaxation, 7 runs (spin-polarised): from 3 s (8 atoms, 80 k-points, 2 steps) to 46 s (16 atoms, 72 k-points, 13 steps) on 16 vCPUs, summing to 2.2 min.", "Our DFT code, r²SCAN single point (8 atoms, 48 k-points, spin-polarised, light settings): 55 s on 4 vCPUs (Intel Xeon).", "Our DFT code, r²SCAN single point with band energies, 3 runs (16 atoms, spin-polarised): from 12 s (60 k-points, bands at 16 k-points) to 29 s (168 k-points, bands at 75 k-points) on 16 vCPUs, summing to 58 s.", "Our DFT code, r²SCAN+SOC single point with band energies (16 atoms, 60 k-points, bands at 16 k-points): 41 s on 16 vCPUs (Intel Xeon).", "Together these used 2.5 vCPU-hours."]}}